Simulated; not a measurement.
{"formula": "Sc3ZrRu2", "space_group": "P4/mmm", "property": "Mössbauer parameters", "of": {"nucleus": "99Ru"}, "method": {"name": "r²SCAN", "program": "dft", "known_error": "In our tests its isomer shifts missed 11 measured ones by 0.06 mm/s on average, of a range of 1.9."}, "notes": ["The parameters are for atoms at rest. Velocities are for the γ ray of 89.4 keV. The coupling is eQVzz, for the excited level's tabulated quadrupole moment Q of +231 mb (Stone, IAEA, INDC(NDS)-0833, 2021).", "The isomer shift is against Ru metal, from the density at the nucleus by a straight line that is fitted to the measured shifts of 11 sites. Four of those are complex ions, which we calculated in salts of our own choice. We haven't compared this nucleus's calculated couplings with measured ones."], "structure": {"cell": {"a": 3.216, "c": 10.963}, "sites": [["Sc", "1a", 0, 0, 0], ["Sc", "2g", 0, 0, 0.283], ["Zr", "1d", 0.5, 0.5, 0.5], ["Ru", "2h", 0.5, 0.5, 0.1492]], "relaxed_in": "r²SCAN", "starting_structure": "a calculated one from the Alexandria database"}, "values": {"sites": {"Ru": {"isomer_shift_mm_per_s": -0.08, "quadrupole_coupling_mm_per_s": 0.21, "Vzz_1e21_V_per_m2": 2.72, "asymmetry": 0, "Vzz_axis": "along c"}}}, "ground_state": {"method": "r²SCAN", "program": "dft", "energy_above_hull_meV_per_atom": 96, "magnetic_order": "none"}, "notes_on_the_results": {"notes": ["By Löwdin's projections, Ru's d orbitals hold 7.62 electrons, and dxy + dx²−y² − (dxz + dyz)/2 − dz² is −0.03, with z along the axis of Vzz. These counts move charge from anions to cations, so they compare only between sites with like neighbours, and to about 0.03 electron. A positive imbalance makes Vzz more positive, but uneven p orbitals, which aren't counted, often outweigh it."]}, "run_times": {"this_property": ["r²SCAN single point with electric field gradients (6 atoms, 3,380 k-points): 10 s on 16 vCPUs (AMD EPYC).", "r²SCAN single point with electric field gradients (6 atoms, 1,568 k-points): 15 s on 4 vCPUs (AMD EPYC).", "r²SCAN single point (6 atoms, 726 k-points): 13 s on 4 vCPUs (AMD EPYC).", "Together these used 4.5 vCPU-minutes."]}}